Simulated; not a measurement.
{"formula": "CoAl2", "space_group": "I4/mmm", "property": "magnetic moments under pressure", "method": {"name": "r²SCAN, from cells of slightly less and more volume with the shape and atoms relaxed, at 0 K", "program": "dft", "known_error": "In our tests of r²SCAN on three strongly magnetic metals, the net moment's fall with pressure was within 12% of the measured one in two of them, but three times too small in YFe₂, and in 29 crystals whose d ln m/d ln V was 1 or more, another meta-GGA found no magnetic order in half, and typically differed by a factor of two in the rest."}, "notes": ["The remaining notes are on the crystal's structure and ground state.", "r²SCAN puts the magnetic metals Cr, Fe and Co too low in energy beside many of their compounds, so one that has been made can seem unstable, most of all where that element is among its competing phases.", "r²SCAN can give a metal moments that are too large, or that the real one lacks, and can choose the wrong order."], "values": {"log_moment_slope_with_log_volume": 1.43, "hydrostatic_bulk_modulus_GPa": 143}, "structure": {"cell": {"a": 3.032, "c": 8.355}, "sites": [["Co", "2a", 0, 0, 0], ["Al", "4e", 0, 0, 0.3455]], "relaxed_in": "r²SCAN", "starting_structure": "a calculated one from the Alexandria database"}, "ground_state": {"method": "r²SCAN", "program": "dft", "energy_above_hull_meV_per_atom": 49, "magnetic_order": "ferromagnetic"}, "notes_on_the_results": {"notes": ["With 2% less and more volume (steps of 0.02 in ln V), and the shape and atoms relaxed, in the same magnetic order, the pressure changes by +2.94 and −2.77 GPa, which is a bulk modulus of 143 GPa. Each 1% of volume changes a by 0.36% and c by 0.28%.", "The integral of the spin density's size, which is 0.44 μB per atom, changes by −3.36% when squeezed and by +2.38% when stretched, so d ln m/d ln V is 1.43. The net moment changes by −0.029 and +0.014 μB per formula unit."]}, "run_times": {"this_property": ["r²SCAN relaxation in a fixed cell, 7 runs (3 atoms, 6,561 k-points, spin-polarised): from 10 s (1 step) to 20 s (3 steps) on 16 vCPUs, summing to 99 s."]}}